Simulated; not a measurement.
{"formula": "SrCuScSe3", "space_group": "Cmcm", "property": "electric field gradients and quadrupole couplings", "method": {"name": "r²SCAN", "program": "dft", "known_error": "In our tests on 74 crystals, 83 quadrupole couplings of various elements lay typically 10% from the measured ones, and within 25% four times in five, though small ones can be far off."}, "notes": ["The gradients are for atoms at rest. Vzz is the tensor's principal value of largest size. A coupling is the size of eQVzz/h, for the isotope's tabulated quadrupole moment Q (Stone, IAEA, INDC(NDS)-0833, 2021). A site's number counts its element's sites in the structure's order.", "The remaining notes are on the crystal's structure and ground state.", "r²SCAN puts Cu's and Ag's filled d levels too high, so such a compound's gap is typically 0.6 to 1.1 eV too narrow, and can close."], "values": {"sites": {"Sr": {"Vzz_1e21_V_per_m2": 1.55, "asymmetry": 0.59, "isotope": "87Sr", "quadrupole_coupling_size_MHz": 11.4, "highest_NQR_line_MHz": 1.85}, "Cu": {"Vzz_1e21_V_per_m2": 0.73, "asymmetry": 0.54, "Vzz_axis": "along a", "isotope": "63Cu", "quadrupole_coupling_size_MHz": 3.86, "highest_NQR_line_MHz": 2.02}, "Sc": {"Vzz_1e21_V_per_m2": 0.71, "asymmetry": 0.2, "isotope": "45Sc", "quadrupole_coupling_size_MHz": 3.76, "highest_NQR_line_MHz": 0.803}, "Se1": {"Vzz_1e21_V_per_m2": -4.37, "asymmetry": 0.67}, "Se2": {"Vzz_1e21_V_per_m2": 6.45, "asymmetry": 0.36}}}, "structure": {"cell": {"a": 3.987, "b": 13.438, "c": 10.186}, "sites": [["Sr", "4c", 0, 0.2484, 0.25], ["Cu", "4c", 0, 0.5296, 0.25], ["Sc", "4a", 0, 0, 0], ["Se", "4c", 0, 0.9249, 0.25], ["Se", "8f", 0, 0.366, 0.5573]], "relaxed_in": "r²SCAN", "starting_structure": "a calculated one, made by putting other elements into a structure from the Materials Project or the Crystallography Open Database and relaxing it with the learned potential PET-OMat"}, "ground_state": {"method": "r²SCAN", "program": "dft", "energy_above_hull_meV_per_atom": 0, "magnetic_order": "none"}, "notes_on_the_results": {"notes": ["By Löwdin's projections, Cu's d orbitals hold 9.79 electrons, and dxy + dx²−y² − (dxz + dyz)/2 − dz² is −0.01, with z along the axis of Vzz. These counts move charge from anions to cations, so they compare only between sites with like neighbours, and to about 0.03 electron. A positive imbalance makes Vzz more positive, but uneven p orbitals, which aren't counted, often outweigh it."]}, "run_times": {"this_property": ["r²SCAN single point with electric field gradients (12 atoms, 180 k-points): 30 s on 4 vCPUs (AMD EPYC).", "r²SCAN single point (12 atoms, 180 k-points): 40 s on 4 vCPUs (AMD EPYC).", "Together these used 4.7 vCPU-minutes."]}}